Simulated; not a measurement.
{"formula": "Ba2NpS4", "space_group": "Pbam", "property": "refractive index and optical absorption", "method": {"name": "r²SCAN+rVV10 by independent particles, moved to HSE06's gap, without excitons, local fields, phonons or spin–orbit coupling", "program": "dft", "known_error": "We have no test on magnets, and in our tests on 54 other crystals with direct gaps over 1.2 eV, it missed the refractive index measured below the gap by 3% on average."}, "notes": ["Spin–orbit coupling, which is left out, splits a partly filled f shell, and may change the gap and this spectrum markedly.", "The onsets share the error of HSE06's gap. We have no test on such magnets, and in our tests on four magnetic dioxides of actinides HSE06 missed the measured gap by 0.3 eV on average.", "Coordinates of k are in the reciprocal axes of the conventional cell.", "The remaining notes are on the crystal's structure and ground state.", "A partly filled 5f shell has several states in r²SCAN, and a calculation can end in one that is up to 0.1 eV per atom above the lowest, with another gap and another ranking of the magnetic orders.", "The ground state's moments on neptunium are the spins alone, without the orbital moments that spin–orbit coupling brings. The real moments on neptunium, and their order, may be quite different, or they may vanish.", "r²SCAN puts the filled 5f levels of neptunium too high and the empty ones too low, so the real gap may be much wider than r²SCAN's.", "r²SCAN+rVV10 can choose the wrong magnetic order, or give one to a crystal that really has none."], "caution": "Some of these results are doubtful; see the notes after them.", "structure": {"cell": {"a": 7.741, "b": 12.333, "c": 4.29}, "sites": [["Ba", "4g", 0.0775, 0.3202, 0], ["Np", "2b", 0, 0, 0.5], ["S", "4g", 0.2158, 0.0496, 0], ["S", "4h", 0.136, 0.8038, 0.5]], "relaxed_in": "r²SCAN+rVV10", "starting_structure": "a calculated one from the Alexandria database"}, "values": {"refractive_index_at_long_wavelengths": 2.24, "electronic_permittivity": 5.04, "refractive_index_at_589_nm": 2.37, "refractive_index_at_589_nm_by_polarisation": {"along a": 2.31, "along b": 2.35, "along c": 2.46}, "birefringence_at_long_wavelengths": 0.084, "birefringence_at_589_nm": 0.143, "abbe_number": null, "onset_of_direct_absorption_at_1_per_μm_eV": 2.55, "onset_above_band_gap_eV": 0.11, "onset_of_direct_absorption_at_10_per_μm_eV": 3.13, "direct_absorption_at_589_nm_per_μm": 0, "efficiency_of_an_ideal_solar_cell_0.5_μm_thick_by_direct_absorption_percent": 10.5}, "ground_state": {"method": "r²SCAN+rVV10", "program": "dft", "energy_above_hull_meV_per_atom": 26, "magnetic_order": "ferromagnetic", "kind_of_order_is_decided_in_this_method": false}, "notes_on_the_results": {"notes": ["Every transition is moved up by 1.44 eV, which makes the least direct gap 2.47 eV, as in HSE06. The band gap in HSE06 is 2.44 eV, and without phonons nothing is absorbed between the two.", "The transition across r²SCAN+rVV10's least direct gap, at the zone-boundary point k = (0, 0, 0.5), is forbidden or nearly so: its Kane energy 2|p|²/m is under 0.01 eV. The first transition at that point whose mean Kane energy is 1 eV or more lies 2.03 eV higher.", "Some polarisation reaches 1 per μm at 2.52 eV, and at 2.74 eV all of them do, a spread of 0.22 eV. By axis, it is first reached at 2.52 eV along a, 2.54 eV along b and 2.74 eV along c.", "Up to 9 eV, the mean ε₂, smoothed by 0.1 eV, has a peak of 1.5 at 3.2 eV.", "The mean index rises by 0.1613 from 656 to 486 nm, for an Abbe number of 8.5, which doesn't count, since the crystal absorbs at or near those wavelengths.", "Sunlight (AM1.5G) offers 7.0 mA/cm² above the band gap of 2.44 eV, of which a film 500 nm thick on a mirror, with no reflection at its front, absorbs 5.4. With only the radiative loss of a perfect absorber with that gap, a film's efficiency would be 10.5%. That is as uncertain as the absorption near the edge.", "The shift exceeds the gap that it corrects, so the strength of the absorption near the edge is uncertain. Where that absorption is strong, the index is uncertain too, even at long wavelengths. In a magnet one shift for all transitions is crude, and those within an ion's own shell, which colour many such crystals, are missing. With Np, spin–orbit coupling could lower the edge by anything from almost nothing to about 1.2 eV, and no value from this spectrum is corrected for that. If p, d or f levels of Np form a band edge, spin–orbit coupling mixes them, which can brighten a weak or forbidden transition, though not one that parity forbids, and can shrink the spread between polarisations. r²SCAN+rVV10 misplaces the f levels of Np, so the transitions from or to them are unreliable.", "The remaining notes are on the crystal's structure and ground state.", "The magnetic order is undecided, since the lowest states are too close to rank with confidence.", "The gap depends on the order: in r²SCAN+rVV10 and on the same k-points, another state, with opposed spins and no net moment, has a gap that is 0.10 eV wider."]}, "run_times": {"this_property": ["HSE06 single point with band energies (14 atoms, 30 k-points, bands at 8 k-points, spin-polarised): 10 min on 16 vCPUs (Intel Xeon).", "HSE06 single point with band energies (14 atoms, 30 k-points, bands at 8 k-points, spin-polarised): 4.7 min on 32 vCPUs (Intel Xeon).", "PBEsol+U single point, 2 runs (14 atoms, 6 k-points, spin-polarised): 7 to 14 s each on 4 vCPUs (Intel Xeon).", "PBEsol+U search for the lowest filling of the orbitals (14 atoms, 6 k-points, spin-polarised, light settings): 97 s on 4 vCPUs (Intel Xeon).", "r²SCAN+rVV10 single point with independent-particle optics, 2 runs (14 atoms, 120 k-points, spin-polarised): 70 s (1 k-point for the optics, 67 empty bands) and 17 min (117 empty bands, k·p interpolation between the k-points) on 16 vCPUs (Intel Xeon).", "Together these used 10 vCPU-hours."]}}